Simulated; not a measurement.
{"formula": "RbNaCdSe2", "space_group": "P3m1", "property": "Bader charges", "method": {"name": "r²SCAN+rVV10, with Bader's analysis of the density", "program": "our DFT code", "known_error": "In our tests on over 100 crystals, our DFT code's and VASP's mean charges of an element differed by 0.01 e in the median, and by about 0.3 e at most, in perchlorates, where our DFT code's match a calculation with all the electrons."}, "notes": ["Sites are numbered by element in the order of the structure's list, and are given only where an element's atoms differ by 0.05 e or more.", "A Bader charge is not an oxidation state: in a salt it's usually smaller, and in an alloy it also counts how the atoms share the space.", "Our own script averages the atoms' charges, and gives any maximum of the density on a bond between two like atoms of a non-metal or metalloid to those atoms.", "The remaining notes are on the crystal's structure and ground state.", "The gap in r²SCAN+rVV10 is typically 20 to 30% too narrow, by our tests."], "values": {"mean_charges_e": {"Rb": 0.79, "Na": 0.82, "Cd": 0.72, "Se": -1.16}, "charges_of_unlike_sites_e": {"Se1": -1.05, "Se2": -1.28}, "mean_basin_volumes_Å3": {"Rb": 28.9, "Na": 9.3, "Cd": 24.4, "Se": 42.1}}, "structure": {"cell": {"a": 4.588, "c": 8.047}, "sites": [["Rb", "1a", 0, 0, 0], ["Na", "1b", "1/3", "2/3", 0.3537], ["Cd", "1c", "2/3", "1/3", 0.5979], ["Se", "1b", "1/3", "2/3", 0.7147], ["Se", "1c", "2/3", "1/3", 0.2703]], "relaxed_in": "r²SCAN+rVV10", "starting_structure": "a calculated one, made by putting other elements into a structure from the Materials Project or the Crystallography Open Database and relaxing it with the learned potential PET-OMat"}, "ground_state": {"method": "r²SCAN+rVV10", "program": "our DFT code", "energy_above_hull_meV_per_atom": 36, "magnetic_order": "none"}, "notes_on_the_results": {"notes": ["The remaining notes are on the crystal's structure and ground state.", "The crystal lies 36 meV per atom above another structure of this formula, one from our own calculations in space group C2/m."]}, "run_times": {"this_property": ["Our DFT code, r²SCAN+rVV10 single point with Bader charges (5 atoms, 320 k-points): 19 s on 4 vCPUs (Intel Xeon)."]}}